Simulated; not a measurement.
{"formula": "C16H8Cl2Cu2N4O2", "space_group": "P-1", "property": "Bader charges", "method": {"name": "r²SCAN+rVV10, with Bader's analysis of the density", "program": "our DFT code", "known_error": "In our tests on over 100 crystals, our DFT code's and VASP's mean charges of an element differed by 0.01 e in the median, and by about 0.3 e at most, in perchlorates, where our DFT code's match a calculation with all the electrons."}, "notes": ["Sites are numbered by element in the order of the structure's list, and are given only where an element's atoms differ by 0.05 e or more.", "A Bader charge is not an oxidation state: in a salt it's usually smaller, and in an alloy it also counts how the atoms share the space.", "Our own script averages the atoms' charges, and gives any maximum of the density on a bond between two like atoms of a non-metal or metalloid to those atoms.", "The remaining notes are on the crystal's structure and ground state.", "r²SCAN binds monovalent Cu in halides too weakly against divalent Cu and the metal, by 0.3 to 0.5 eV for each Cu atom in our tests against measurement. So it makes the real CuCl, CuBr and CuI unstable, and halides with less Cu too stable.", "r²SCAN+rVV10 puts Cu's and Ag's filled d levels too high, so such a compound's gap is typically 0.6 to 1.1 eV too narrow, and can close."], "structure": {"cell": {"a": 3.638, "b": 9.026, "c": 10.893, "alpha": 77.35, "beta": 90.7, "gamma": 87.39}, "sites": [["Cu", "2i", 0.1448, 0.0665, 0.3527], ["C", "2i", 0.0159, 0.4991, 0.2262], ["C", "2i", 0.0565, 0.3025, 0.6566], ["C", "2i", 0.1021, 0.45, 0.6669], ["C", "2i", 0.1145, 0.7946, 0.2459], ["C", "2i", 0.178, 0.5959, 0.1301], ["C", "2i", 0.3443, 0.984, 0.1179], ["C", "2i", 0.3757, 0.8614, 0.0589], ["C", "2i", 0.4586, 0.1372, 0.0603], ["O", "2i", 0.4056, 0.2485, 0.108], ["N", "2i", 0.1894, 0.9435, 0.2319], ["N", "2i", 0.2271, 0.7414, 0.1413], ["H", "2i", 0.0222, 0.6166, 0.7818], ["H", "2i", 0.1506, 0.2589, 0.5768], ["H", "2i", 0.2356, 0.5286, 0.5934], ["H", "2i", 0.2743, 0.5674, 0.0444], ["Cl", "2i", 0.3544, 0.8259, 0.5786]], "relaxed_in": "r²SCAN+rVV10", "starting_structure": "a measured one from the Crystallography Open Database"}, "values": {"mean_charges_e": {"Cu": 0.73, "C": 0.4, "O": -1.17, "N": -1.31, "H": 0.13, "Cl": -0.65}, "charges_of_unlike_sites_e": {"C1": 0.04, "C2": 0.01, "C3": -0.02, "C4": 0.88, "C5": 0.39, "C6": 0.49, "C7": 0.34, "C8": 1.05, "N1": -1.26, "N2": -1.37}, "mean_basin_volumes_Å3": {"Cu": 14.5, "C": 8.8, "O": 17.4, "N": 11.4, "H": 5.6, "Cl": 26.8}}, "ground_state": {"method": "r²SCAN+rVV10", "program": "our DFT code", "energy_above_hull_meV_per_atom": 234, "magnetic_order": "none"}, "notes_on_the_results": {"notes": ["The remaining notes are on the crystal's structure and ground state.", "Its volume ends 5% smaller than in the measured structure from which it began. The calculation leaves out thermal and zero-point expansion."]}, "run_times": {"this_property": ["Our DFT code, r²SCAN+rVV10 single point with Bader charges (34 atoms, 120 k-points): 24 s on 16 vCPUs (AMD EPYC)."]}}